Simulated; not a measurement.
{"formula": "LiCrSi2O6", "space_group": "P2_1/c", "property": "surface energy and band edges", "of": {"face": "(1 1 0)", "termination": "2 O, with 2 Cr at 0.37 Å beneath it as cut"}, "method": {"name": "r²SCAN+U (U = 1 eV on Cr) on a slab, with HSE06 for the band edges that are marked so", "program": "dft", "known_error": "Magnets with a gap are untested, and on ten faces of other crystals ionisation energies were on average 0.8 eV too low in r²SCAN and 0.4 eV off in HSE06, and up to 1.7 and 1.1 too low. No slab in those tests had a U."}, "notes": ["The slab was started in the crystal's magnetic order, and no other was tried at the face.", "The band edges are the crystal's own, and leave out the face's states in the gap.", "The moments are sizes, for each element's outermost atoms, however deep those lie. Each is within a sphere whose radius is about 0.4 of its atom's shortest bond, so a change in that bond at the face changes the value by that alone.", "The cut breaks 12.3 Cr–O (2.00 to 2.07 Å) and 6.1 Li–O (2.04 to 2.05 Å) bonds per nm², for the two new faces together.", "With a U, the d or f electrons at a face may have several states, and no other was sought.", "The slab is bare and stoichiometric. A learned potential (PET-OMat) chose its cut and starting positions, from which r²SCAN+U relaxed it, with its middle held. A reconstruction may have been missed.", "The remaining notes are on the crystal's structure and ground state.", "In our tests on oxides, the gap in r²SCAN with a U missed measured ones by 0.5 eV on average, and was about as often too wide as too narrow.", "r²SCAN+U can choose the wrong magnetic order, or give one to a crystal that really has none."], "caution": "Some of these results are doubtful; see the notes after them.", "values": {"surface_energy_J_per_m2": 1.18, "ionisation_energy_eV": 7.08, "electron_affinity_eV": 3.37, "ionisation_energy_hse06_eV": 8.06, "electron_affinity_hse06_eV": 2.75, "gap_at_face_eV": 2.48, "filled_surface_states_above_valence_top_eV": 0.85, "empty_surface_states_below_conduction_bottom_eV": 0.39, "tensile_surface_stress_averaged_over_directions_N_per_m": 0.7, "outer_atoms_move_out_from_slab_middle_A": {"O": 0.07}, "moment_within_spheres_of_topmost_atoms_μB": {"Cr": 2.3}, "their_moment_within_spheres_in_the_crystal_μB": {"Cr": 2.39}}, "structure": {"cell": {"a": 9.194, "b": 8.604, "c": 5.235, "beta": 102.49}, "sites": [["Li", "4e", 0.2497, 0.008, 0.0176], ["Cr", "4e", 0.2502, 0.6574, 0.0193], ["Si", "4e", 0.05, 0.159, 0.2723], ["Si", "4e", 0.4484, 0.1598, 0.6954], ["O", "4e", 0.1099, 0.2298, 0.0246], ["O", "4e", 0.1177, 0.5119, 0.8083], ["O", "4e", 0.133, 0.6663, 0.2991], ["O", "4e", 0.368, 0.6651, 0.7376], ["O", "4e", 0.3741, 0.5039, 0.2342], ["O", "4e", 0.394, 0.217, 0.3931]], "relaxed_in": "r²SCAN+U (U = 1 eV on Cr)", "starting_structure": "a calculated one from the Materials Project", "slab": {"atoms": 120, "thickness_A": 18.6, "surface_cell": {"a": 5.23, "b": 12.59, "gamma": 80.9}}}, "ground_state": {"method": "r²SCAN+U", "program": "dft", "energy_above_hull_meV_per_atom": 0, "magnetic_order": "antiferromagnetic"}, "notes_on_the_results": {"notes": ["The surface stress isn't converged with thickness: a thinner slab gives 0.5 N/m."]}, "run_times": {"this_property": ["The learned potential PET-OMat, first guess at the structure, which DFT may not use (40 atoms): 16 s on 4 vCPUs (AMD EPYC).", "The learned potential PET-OMat, screening and relaxations of candidate slabs, 4 runs: from 3.3 min (at most 96 atoms, 1 face) to 31 min (at most 200 atoms, 12 faces) on 16 vCPUs (AMD EPYC), summing to 46 min.", "r²SCAN+U relaxation in a fixed cell, 6 runs (8 k-points, spin-polarised, cell with vacuum): from 2.1 min (80 atoms, 6 steps) to 6.5 min (120 atoms, 9 steps) on 16 vCPUs (Intel Xeon), summing to 22 min.", "r²SCAN+U single point, 14 runs (spin-polarised): from 21 s (40 atoms, 32 k-points) to 12 min (120 atoms, 12 k-points, cell with vacuum) on 16 vCPUs, summing to 36 min.", "r²SCAN+U single point with band energies, 5 runs (spin-polarised): from 16 s (40 atoms, 20 k-points, bands at 1 k-point) to 10 min (120 atoms, 12 k-points, bands at 22 k-points, cell with vacuum) on 16 vCPUs (Intel Xeon), summing to 28 min.", "HSE06 single point with band energies (40 atoms, 16 k-points, bands at 4 k-points, spin-polarised): 2.0 min on 16 vCPUs (Intel Xeon).", "HSE06 single point, 3 runs (80 atoms, spin-polarised, cell with vacuum): from 3.5 min to 7.3 min (both of those: 6 k-points) on 16 vCPUs, summing to 17 min.", "Together these used 40 vCPU-hours.", "These runs were for 4 cuts of its faces together."]}}